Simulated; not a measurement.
{"formula": "Ca2Cu3Si5", "space_group": "Ibam", "property": "orbital make-up of the electronic states", "method": {"name": "r²SCAN, with Löwdin's projections of the states", "program": "our DFT code", "known_error": "In our tests on 61 crystals, our DFT code and VASP agreed within 0.05 eV on a centre and 1 point on a share nine times in ten, but another choice of orbitals often changes a share by 10 to 60% of itself, and typically moves a centre by 0.1 eV, or by 0.3 for an early metal's d and 0.7 for a metal's p."}, "notes": ["Our DFT code projects the states on free atoms' orbitals, made orthogonal by Löwdin's method, and our own script averages over energy, so counts and shares are approximate.", "A shell's centre is the mean energy of the middle 80% of its filled states, over all its element's atoms, and its marks are the means around their 10% and 90% points. Its count includes its share of the bonds, so a formally empty shell has one too.", "Energies are from the Fermi level, and states are counted down to −12 eV, or −17 for Si 3p. A shell may have gaps between its marks, so its centre is a mean and needn't be a level. Weight in a distant band can pull a mark far out, and the centre too.", "Densities of states are of both spins, and are converged to about 5%, except beside narrow peaks and in dips. Those at the Fermi level are averaged over about 0.1 eV, so beside a steep edge they take in its tail.", "The rest of the states lies in shells that aren't named, such as most elements' outer s, or in no orbital, as between the atoms. Most metals' empty p shells aren't projected on, so their neighbours' counts and shares take in part of that weight.", "The empty d shell of Ca is projected on for the shares, and not for the counts.", "The d shell of Ca is wide enough to take in part of the neighbours' states, so its weight at the Fermi level can be too high."], "structure": {"cell": {"a": 10.187, "b": 11.263, "c": 5.645}, "sites": [["Ca", "8j", 0.2469, 0.3756, 0], ["Cu", "4a", 0, 0, 0.25], ["Cu", "8j", 0.1296, 0.6291, 0], ["Si", "4b", 0.5, 0, 0.25], ["Si", "8g", 0, 0.2447, 0.25], ["Si", "8j", 0.1395, 0.1206, 0]], "relaxed_in": "r²SCAN", "starting_structure": "a calculated one from the Alexandria database"}, "values": {"filled_shells": {"Cu 3d": {"electrons_per_atom": 9.7, "centre_eV": -4.04, "lower_mark_eV": -5.0, "upper_mark_eV": -2.8}, "Si 3p": {"electrons_per_atom": 3.3, "centre_eV": -3.9, "lower_mark_eV": -8.3, "upper_mark_eV": -0.9}}, "states_at_the_fermi_level_per_eV_per_atom": 0.22, "mean_states_per_eV_per_atom_in_ranges_from_the_fermi_level": {"−1.5 to 0 eV": 0.31, "−0.3 to 0 eV": 0.27, "0 to 0.3 eV": 0.17, "0 to 1.5 eV": 0.24}, "shares_at_the_fermi_level_percent": {"Si 3p": 46, "Ca 3d": 13, "Cu 3d": 12, "the rest": 29}, "states_at_the_fermi_level_per_eV_per_atom_of_its_element": {"Ca 3d": 0.15, "Cu 3d": 0.088, "Si 3p": 0.21}}, "ground_state": {"method": "r²SCAN", "program": "our DFT code", "energy_above_hull_meV_per_atom": 51, "magnetic_order": "none"}, "notes_on_the_results": {"notes": ["Within 1.5 eV of the Fermi level the density of states, per eV and atom and averaged over about 0.1 eV, is highest (0.41) at the upper end of that range. Within 1.5 eV of the Fermi level it is lowest (0.15) at +0.15 eV.", "The remaining notes are on the crystal's structure and ground state.", "The crystal's relaxation began in space group C2/c with 20 atoms in the primitive cell, and ended within 0.03 Å of the higher symmetry of space group Ibam."]}, "run_times": {"this_property": ["Our DFT code, r²SCAN single point with density of states, 2 runs (20 atoms, 7×7×7 k-mesh, 13×13×13 k-mesh for the density of states): 2.4 to 2.8 min each on 16 vCPUs (Intel Xeon).", "Of these, the runs added for the analysis of the shells (methods run: r²SCAN) used 38 vCPU-minutes.", "Of these, the runs added for the analysis of the Fermi level (methods run: r²SCAN) used 45 vCPU-minutes.", "A calculation may also rest on runs that weren't added for it."]}}